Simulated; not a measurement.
{"formula": "AgCO2", "space_group": "P2_1/c", "property": "Seebeck coefficient against doping and temperature", "of": {"carriers": "holes"}, "method": {"name": "Boltzmann equation at a constant relaxation time, on r²SCAN's bands with spin–orbit coupling", "program": "The DFT code and BoltzTraP2 26.3.1", "known_error": "In our only tests with gaps over 1 eV in r²SCAN, on three oxides and TiCoSb, whose gaps reach 2.2 eV, it fell short of all 14 measured coefficients, typically by a third. Our checks add no k-points between the lines that a note describes, so a value can occasionally be off by several times what they show, above all where many bands cross near an edge, as in a supercell."}, "notes": ["Each mass is that of one parabolic band with as many holes and the same conductivity or Seebeck coefficient.", "The values without an axis are for grains of all orientations side by side. In so low a symmetry the axes are the conductivity's principal ones, which are found anew at each doping and temperature.", "While one sign of carrier conducts, the coefficient depends on how the relaxation time changes with energy, and not on its length. The second set of values has scattering in proportion to the density of states, which in doped crystals missed measurements by more, nearly always falling short, and sometimes had the wrong sign.", "Doping only moves the Fermi level in the static crystal's bands, which is crude at 10²¹ per cm³. Phonon drag and polarons are left out, and whether the crystal can be so doped or so heated isn't calculated.", "The remaining notes are on the crystal's structure and ground state.", "r²SCAN puts Cu's and Ag's filled d levels too high, so such a compound's gap is typically 0.8 to 1.5 eV too narrow, and can close."], "caution": "Some of these results are doubtful; see the notes after them.", "values": {"net_doping_per_cm3": [1e+18, 1e+19, 1e+20, 1e+21], "seebeck_coefficient_microvolt_per_K": {"300 K": [783, 585, 387, 191], "600 K": [833, 634, 436, 236], "900 K": [853, 654, 456, 255]}, "seebeck_coefficient_with_scattering_by_density_of_states_microvolt_per_K": {"300 K": [763, 564, 368, 183], "600 K": [837, 638, 440, 244], "900 K": [863, 664, 466, 267]}, "seebeck_coefficient_by_axis_microvolt_per_K": {"best conducting": {"300 K": [797, 599, 401, 204], "600 K": [844, 645, 447, 247], "900 K": [860, 662, 463, 262]}, "second": {"300 K": [758, 559, 361, 165], "600 K": [817, 619, 421, 228], "900 K": [854, 655, 457, 258]}, "third": {"300 K": [785, 587, 388, 192], "600 K": [819, 620, 421, 214], "900 K": [825, 626, 427, 225]}}, "conductivity_over_relaxation_time_1e18_per_ohm_m_s": {"300 K": [0.0084, 0.083, 0.83, 8.1], "600 K": [0.0072, 0.072, 0.72, 7.0], "900 K": [0.0063, 0.063, 0.63, 6.1]}, "conductivity_over_relaxation_time_by_axis_1e18_per_ohm_m_s": {"best conducting": {"300 K": [0.013, 0.13, 1.3, 13], "600 K": [0.012, 0.12, 1.2, 12], "900 K": [0.011, 0.11, 1.1, 11]}, "second": {"300 K": [0.0073, 0.073, 0.72, 6.5], "600 K": [0.0051, 0.051, 0.51, 4.9], "900 K": [0.0044, 0.044, 0.44, 4.3]}, "third": {"300 K": [0.0049, 0.049, 0.49, 4.7], "600 K": [0.0042, 0.042, 0.41, 3.9], "900 K": [0.0033, 0.033, 0.33, 3.1]}}, "fermi_level_below_the_valence_band_top_eV": {"300 K": [-0.18, -0.12, -0.06, 0.01], "600 K": [-0.4, -0.28, -0.16, -0.03], "900 K": [-0.63, -0.46, -0.28, -0.09]}, "conductivity_mass_in_electron_masses": {"300 K": [3.4, 3.4, 3.4, 3.5], "600 K": [3.9, 3.9, 3.9, 4.0], "900 K": [4.5, 4.5, 4.5, 4.6]}, "seebeck_mass_in_electron_masses": {"300 K": [9.4, 9.4, 9.4, 8.9], "600 K": [6.9, 6.9, 6.9, 6.5], "900 K": [5.4, 5.4, 5.4, 5.1]}, "highest_power_factor_over_relaxation_time_1e10_W_per_m_K2_s": {"300 K": 29, "600 K": 39, "900 K": 40}, "doping_at_that_power_factor_per_cm3": {"300 K": 1e+21, "600 K": 1e+21, "900 K": 1e+21}, "seebeck_coefficient_at_that_power_factor_microvolt_per_K": {"300 K": 191, "600 K": 236, "900 K": 255}, "gap_of_these_bands_eV": 2.72}, "structure": {"cell": {"a": 3.348, "b": 6.308, "c": 9.456, "beta": 103.18}, "sites": [["Ag", "4e", 0.1341, 0.0047, 0.1529], ["C", "4e", 0.4024, 0.6114, 0.0027], ["O", "4e", 0.1561, 0.6724, 0.8891], ["O", "4e", 0.497, 0.2119, 0.3801]], "relaxed_in": "r²SCAN", "starting_structure": "a measured one from the Crystallography Open Database"}, "ground_state": {"method": "r²SCAN", "program": "dft", "energy_above_hull_meV_per_atom": 186, "magnetic_order": "none"}, "notes_on_the_results": {"notes": ["The bands have a gap of 2.72 eV, against a gap of 2.75 eV without spin–orbit coupling.", "Within 0.3 eV of their top, the valence bands have maxima at a point near k = (0.38, 0, −0.36) (2 valleys), at the zone-boundary point k = (0, 0.5, 0.5) (one valley), at the zone-boundary point k = (0, 0.5, 0) (one valley, 0.03 eV lower) and at the zone-boundary point k = (0.5, 0.5, 0) (one valley, 0.24 eV lower). Here k is in the reciprocal axes of the conventional cell. Valleys with a barrier of under 15 meV between them count as one. Where two bands cross, the interpolation can make the crossing look like a valley.", "The sums count the calculated bands' states within 1.2 eV of the band edges, with BoltzTraP2's limit on the Fermi function's argument (fd._FD_XMAX) set to 60. For the second set, our script finds the mean squared velocity at each energy in bins of 0.005 meV, on up to eight randomly shifted k-meshes.", "BoltzTraP2 interpolated the bands from 989 k-points that symmetry leaves distinct, and misses further points near the edges by about 1 meV. The crystal's lattice planes lie up to 9.2 Å apart, so each k-point near a band edge was put on a line of 12 across the zone, at right angles to those planes. As a check, the sums were repeated with lines of half as many, and with a Fourier series that is smoother from one line to the next, each time with other random shifts. That changes the given tables of Seebeck coefficients and conductivities by 1% or less, with a coefficient's size taken as at least 86 μV/K and at most 500.", "The highest power factor is sought among the dopings of 10¹⁷ to 10²¹ per cm³ that give the coefficient the carriers' own sign, and leave the Fermi level within 0.5 eV of the gap. At 300, 600 and 900 K it is still rising at one of those limits."]}, "run_times": {"this_property": ["r²SCAN+SOC single point with band energies, 4 runs (16 atoms, 48 k-points): from 14 s (bands at 37 k-points) to 34 s (bands at 149 k-points) on 16 vCPUs (AMD EPYC), summing to 99 s.", "r²SCAN+SOC single point with band energies, 3 runs (16 atoms, 48 k-points): from 42 s (bands at 213 k-points) to 56 s (bands at 212 k-points) on 16 vCPUs (Intel Xeon), summing to 2.6 min.", "BoltzTraP2, band interpolation and Boltzmann transport, 3 runs (16 atoms, 12 bands): from 33 s (545 irreducible k-points) to 43 s (989 irreducible k-points) on 4 vCPUs (Intel Xeon), summing to 1.8 min.", "BoltzTraP2, band interpolation and search for valleys (16 atoms, 12 bands, 357 irreducible k-points): 5 s on 4 vCPUs (AMD EPYC).", "Together these used 75 vCPU-minutes."]}}